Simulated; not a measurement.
{"formula": "KLiMn2Si4O12", "space_group": "C2/m", "property": "electric field gradients and quadrupole couplings", "method": {"name": "r²SCAN+U (U = 1.7 eV on Mn)", "program": "dft", "known_error": "In our tests on 74 crystals, none a known magnet or with a U, 83 quadrupole couplings lay typically 10% from the measured ones, but small ones can be far off, and in four salts with nearly degenerate d orbitals Fe's Mössbauer splittings were mostly 1.6 to 3 times too large."}, "notes": ["The gradients are for atoms at rest. Vzz is the tensor's principal value of largest size. A coupling is the size of eQVzz/h, for the isotope's tabulated quadrupole moment Q (Stone, IAEA, INDC(NDS)-0833, 2021). A site's number counts its element's sites in the structure's order.", "The gradients are those of the magnetic state, whose order, uneven filling of the orbitals or slight distortion can give a site a gradient or an asymmetry that the structure's symmetry forbids. Where it makes a site's atoms differ, the largest is given. An NQR line leaves out the hyperfine field of that order, which would split it.", "The remaining notes are on the crystal's structure and ground state.", "In our tests on oxides, the gap in r²SCAN with a U missed measured ones by 0.5 eV on average, and was about as often too wide as too narrow.", "r²SCAN+U can choose the wrong magnetic order, or give one to a crystal that really has none."], "caution": "The crystal's structure or ground state is in some doubt; see the notes after the results.", "values": {"sites": {"K": {"Vzz_1e21_V_per_m2": 0.74, "asymmetry": 0.65, "isotope": "39K", "quadrupole_coupling_size_MHz": 1.08, "highest_NQR_line_MHz": 0.579}, "Li": {"Vzz_1e21_V_per_m2": 0.055, "asymmetry": 0.39, "isotope": "7Li", "quadrupole_coupling_size_MHz": 0.053, "highest_NQR_line_MHz": 0.027}, "Mn": {"Vzz_1e21_V_per_m2": 2.37, "asymmetry": 0.2, "Vzz_axis": "at 47° to its shortest bond (to O)", "isotope": "55Mn", "quadrupole_coupling_size_MHz": 18.9, "highest_NQR_line_MHz": 5.63}, "Si": {"Vzz_1e21_V_per_m2": -2.19, "asymmetry": 0.2}, "O1": {"Vzz_1e21_V_per_m2": -5.7, "asymmetry": 0.19, "isotope": "17O", "quadrupole_coupling_size_MHz": 3.53, "highest_NQR_line_MHz": 1.05}, "O2": {"Vzz_1e21_V_per_m2": 8.27, "asymmetry": 0.33, "isotope": "17O", "quadrupole_coupling_size_MHz": 5.12, "highest_NQR_line_MHz": 1.5}, "O3": {"Vzz_1e21_V_per_m2": 5.43, "asymmetry": 0.68, "isotope": "17O", "quadrupole_coupling_size_MHz": 3.36, "highest_NQR_line_MHz": 0.938}, "O4": {"Vzz_1e21_V_per_m2": 8.22, "asymmetry": 0.25, "isotope": "17O", "quadrupole_coupling_size_MHz": 5.09, "highest_NQR_line_MHz": 1.51}}}, "structure": {"cell": {"a": 5.296, "b": 8.93, "c": 10.081, "beta": 97.83}, "sites": [["K", "2a", 0, 0, 0], ["Li", "2d", 0, 0.5, 0.5], ["Mn", "4h", 0, 0.1528, 0.5], ["Si", "8j", 0.0621, 0.3296, 0.2268], ["O", "4i", 0.1098, 0, 0.3969], ["O", "4i", 0.4528, 0, 0.8318], ["O", "8j", 0.106, 0.3212, 0.386], ["O", "8j", 0.2043, 0.2495, 0.8395]], "relaxed_in": "r²SCAN+U (U = 1.7 eV on Mn)", "starting_structure": "a measured one from the Crystallography Open Database"}, "ground_state": {"method": "r²SCAN+U", "program": "dft", "energy_above_hull_meV_per_atom": 0, "magnetic_order": "antiferromagnetic"}, "notes_on_the_results": {"notes": ["By Löwdin's projections, Mn's d orbitals hold 5.07 electrons, and dxy + dx²−y² − (dxz + dyz)/2 − dz² is +0.19, with z along the axis of Vzz. These counts move charge from anions to cations, so they compare only between sites with like neighbours, and to about 0.03 electron. A positive imbalance makes Vzz more positive, but uneven p orbitals, which aren't counted, often outweigh it.", "The remaining notes are on the crystal's structure and ground state.", "The electrons with a U may settle in several states, and this is the lowest that a search found in this cell."]}, "run_times": {"this_property": ["r²SCAN+U single point with electric field gradients (20 atoms, 192 k-points, spin-polarised): 38 s on 16 vCPUs (AMD EPYC).", "r²SCAN+U single point (20 atoms, 192 k-points, spin-polarised): 39 s on 16 vCPUs (AMD EPYC).", "Together these used 21 vCPU-minutes."]}}